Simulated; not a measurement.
{"material": "amorphous SiO₂/largely crystalline HfO₂ with an oxide layer of 50% Ca and 50% Mg, at 10.9×10¹⁴ cations/cm²", "family": "thinner and thicker dipole layers between amorphous silica and largely crystalline hafnia", "design": {"dopant": "Ca", "codopant": "Mg", "share": 50, "cations": 12}, "added_cations_1e14_per_cm2": {"Ca": 5.44, "Mg": 5.44}, "method": "Learned potentials made this structure. NEP89 quenched the two films, and PET-MAD relaxed them, and then, with every mass set to 25 u, melted the middle of the stack at 5000 K, held it at 3200 K for 4.5 ps, cooled it to 1400 K in 9 ps and then to 100 K, and relaxed it. r²SCAN at 500 eV (PAW, Γ point, dipole correction) then relaxed it for up to 12 steps, towards 0.12 eV/Å. Atoms tagged 0 stayed where the potentials put them, and those tagged 2 moved as one body. The undoped stacks' and crystalline oxides' values were calculated beforehand in the DFT code, with the same PAW files. A threshold shift is the vacuum step of a blank, which is the same stack with a layer of HfO₂, less this stack's. The blank's layer has as many cations as this one. What HSE06 adds to the blank is taken from a blank with eight. No cell was tested for whether bonds still join the silica to the hafnia.", "check_against_measurements": "At this dose the method failed its check. With La, Al and Y, mean shifts from the blank were 0.37 V off, where predicting no shift gives 0.29, though the three came out in the measured order. From the stack with no layer, which wasn't the check's zero, they were 0.20 V off. The measured values were interpolated or scaled from other doses, and the other elements and quantities are unchecked at this one. No measured shift was compared for Ca. Measured with Mg alone, in other stacks: −0.2 V (Ritzenthaler et al., ICICDT 2015) and −0.5 V (Sato et al., VLSI Symposium 2008), both at unknown doses.", "limits": "There is no silicon channel, gate metal or fixed charge, and the layer was put at the interface by hand. The potentials have no explicit long-range electrostatics. PET-MAD's energies favour large dipoles more than r²SCAN's do, so it probably exaggerates differences between layers. The slab's free faces can set its gap. The melt's height is fixed by an assumed volume for each oxide, which the added thickness mostly repeats.", "note": "This is one small glass. Its step scatters from glass to glass by 0.6 to 1.2 V, depending on the layer, so only the mean of many is a prediction. A state's shares are as the DFT code divides it among the atoms, and another division would give other shares.", "zero_of_the_shifts": "The blank only adds HfO₂ to HfO₂, which should shift nothing, yet its vacuum step lies 0.41 ± 0.05 V from that of the stack with no layer, for an unknown cause. So the zero of these shifts is unsure by about that much, and those from the blank were mostly more negative than the measured ones.", "threshold_shift_of_all_cells_V": {"mean": -1.0, "standard_error": 0.08, "cells": 127, "mean_from_the_stack_with_no_layer": -0.579}, "r2SCAN": {"vacuum_step_hafnia_less_silica_eV": -2.307, "slab_gap_eV": 3.126, "highest_filled_state_shares": {"O": 0.94, "Si": 0.04, "Hf": 0.0, "Mg": 0.02, "Ca": 0.0}, "lowest_empty_state_shares": {"O": 0.42, "Si": 0.0, "Hf": 0.58, "Mg": 0.0, "Ca": 0.0}, "threshold_shift_V": 1.161, "largest_force_left_eV_per_angstrom": 0.109, "dopants": {"Ca": {"effective_coordination_number": 5.43, "oxygen_bond_angstrom": 2.393, "share_of_its_oxygens_on_Si": 0.6, "share_of_its_oxygens_on_Hf": 0.57}, "Mg": {"effective_coordination_number": 4.01, "oxygen_bond_angstrom": 1.986, "share_of_its_oxygens_on_Si": 0.57, "share_of_its_oxygens_on_Hf": 0.48}}, "Si_O_Si_bridges": 39, "oxygens_on_one_Si": 18, "O_O_bonds": 0}, "structure_from_the_learned_potentials": {"cell_angstrom": [10.5, 10.5, 29.0], "elements": "O Si Si O O Si Si O O Si O O Si O O O O O Si O O O O O O O O O Si O O Si O O O Si Si O O O Si O O O Si O O Si O O Si Si Si O Si O O O O Si O O Si Si Si O Si Si O O O O O O Hf O Hf Hf O O O O Hf Hf O Hf O O O O O O Hf Hf O O Hf Hf O O Hf O O Hf Hf O O O O Hf Hf O O Hf O O Hf O O O O O Hf O O Hf O Hf O Hf O O O O Hf O O O Hf O O O O Hf O O Mg Mg O O Ca Ca O Ca O O Mg Mg O Mg O O Ca Ca Mg Ca O O", "tags": "011101000001011010001111010101010000000011110111101000111001010111011001112211222121221112221211221122122221111211211122121212111222221211221121111111111111111111111111", "positions_angstrom": [[0.079, 10.281, 7.652], [7.255, 1.181, 14.838], [7.834, 6.099, 10.205], [0.665, 3.514, 9.788], [1.404, 2.57, 7.448], [7.122, 3.621, 8.956], [5.028, 10.358, 7.016], [2.867, 2.865, 5.338], [10.083, 4.404, 7.671], [9.795, 4.608, 6.06], [2.537, 8.238, 8.42], [8.442, 2.966, 9.593], [1.362, 2.436, 5.826], [6.445, 7.617, 12.945], [5.096, 8.962, 10.956], [9.0, 10.304, 5.493], [7.473, 5.186, 8.936], [5.268, 10.115, 8.595], [1.043, 3.939, 8.248], [8.203, 4.44, 5.709], [0.495, 8.777, 10.113], [8.608, 9.456, 9.632], [4.064, 9.655, 13.503], [1.64, 6.636, 10.283], [4.459, 1.349, 6.712], [9.153, 8.322, 12.142], [0.972, 0.906, 5.436], [1.349, 7.357, 16.636], [0.024, 10.211, 6.014], [2.435, 2.121, 13.763], [4.045, 9.175, 6.483], [5.675, 2.556, 11.294], [6.815, 3.069, 7.492], [0.403, 8.743, 5.493], [2.076, 5.134, 7.853], [9.358, 0.05, 8.704], [3.682, 5.298, 8.075], [0.218, 3.483, 5.299], [10.279, 6.094, 5.61], [7.656, 1.917, 5.373], [3.233, 3.43, 13.277], [8.565, 4.371, 13.876], [9.168, 6.946, 9.872], [7.286, 10.148, 14.418], [0.621, 7.326, 6.233], [4.061, 5.278, 9.583], [3.33, 0.175, 10.647], [4.846, 10.368, 10.18], [4.296, 6.724, 11.914], [2.228, 7.192, 6.022], [9.444, 8.384, 10.552], [4.264, 2.882, 6.184], [7.805, 0.562, 6.238], [8.265, 0.832, 7.783], [9.858, 2.609, 10.238], [5.849, 3.303, 9.891], [6.573, 7.084, 10.326], [6.435, 10.212, 6.234], [4.238, 3.925, 7.441], [8.376, 3.15, 12.835], [4.31, 6.599, 7.321], [2.356, 4.653, 12.679], [3.308, 7.849, 7.031], [2.694, 9.056, 14.199], [1.176, 7.619, 9.106], [10.055, 1.056, 9.832], [7.058, 3.302, 5.921], [5.622, 7.544, 11.518], [4.087, 4.072, 14.518], [5.545, 3.432, 5.304], [0.199, 7.421, 7.818], [5.794, 0.973, 10.941], [8.713, 5.703, 17.242], [3.675, 5.761, 18.615], [4.439, 3.801, 22.175], [0.558, 3.804, 23.649], [6.181, 9.655, 19.605], [1.994, 5.552, 19.652], [5.855, 5.556, 21.692], [3.325, 5.551, 21.887], [2.999, 0.3, 23.697], [5.413, 8.548, 18.29], [7.103, 2.05, 23.275], [8.819, 5.426, 19.266], [8.576, 5.552, 21.887], [7.104, 9.05, 23.275], [10.105, 0.102, 15.569], [2.002, 0.785, 19.29], [0.404, 5.475, 18.49], [8.248, 7.3, 23.699], [5.808, 3.804, 23.647], [5.852, 2.054, 21.69], [0.408, 2.028, 19.546], [1.854, 9.049, 23.277], [5.205, 7.826, 15.765], [9.767, 3.78, 20.113], [1.854, 5.55, 23.278], [4.441, 7.302, 22.176], [7.82, 1.647, 16.287], [10.442, 9.442, 17.883], [1.854, 2.05, 23.275], [0.558, 0.304, 23.648], [3.027, 2.311, 17.032], [9.691, 3.801, 22.175], [9.69, 7.303, 22.175], [0.557, 7.306, 23.651], [0.603, 2.055, 21.692], [5.786, 1.884, 14.848], [10.146, 1.918, 17.724], [8.38, 6.493, 13.446], [5.545, 4.821, 18.75], [3.326, 9.05, 21.887], [9.603, 7.339, 20.038], [4.693, 2.93, 16.166], [8.249, 0.3, 23.698], [9.972, 0.249, 20.121], [8.949, 0.255, 17.322], [6.871, 3.065, 12.244], [2.999, 7.298, 23.7], [3.325, 2.053, 21.886], [4.247, 2.84, 12.064], [8.576, 9.052, 21.887], [0.129, 5.918, 16.472], [3.0, 3.8, 23.701], [7.351, 3.97, 19.234], [9.69, 0.302, 22.174], [2.004, 3.438, 19.526], [3.493, 2.087, 19.072], [7.447, 0.495, 18.981], [4.439, 0.302, 22.174], [5.807, 0.306, 23.648], [0.605, 5.556, 21.693], [8.576, 2.052, 21.885], [5.807, 7.304, 23.65], [6.827, 7.388, 16.921], [0.604, 9.054, 21.691], [2.622, 7.428, 13.976], [0.998, 4.497, 15.489], [7.104, 5.55, 23.277], [5.854, 9.054, 21.692], [6.839, 6.423, 18.811], [4.557, 3.65, 20.121], [8.25, 3.8, 23.7], [0.434, 8.842, 19.638], [9.638, 2.827, 11.844], [8.397, 1.8, 13.787], [6.653, 2.199, 19.712], [5.76, 9.046, 14.256], [2.564, 9.562, 15.72], [2.003, 7.616, 19.608], [9.656, 10.209, 13.445], [1.09, 2.153, 15.806], [7.919, 8.945, 17.052], [7.783, 4.088, 16.01], [4.736, 0.445, 19.984], [10.108, 6.661, 14.454], [2.99, 5.49, 11.041], [0.755, 9.153, 16.203], [5.636, 4.687, 16.701], [1.403, 5.84, 13.949], [8.103, 5.472, 11.672], [1.589, 9.756, 13.155], [3.428, 7.944, 17.366], [4.782, 6.246, 14.211], [3.052, 0.689, 12.566], [2.676, 8.521, 11.372], [7.309, 6.377, 15.107], [5.349, 2.525, 18.075]]}, "structure_after_r2SCAN": {"cell_angstrom": [10.5, 10.5, 29.0], "elements": "O Si Si O O Si Si O O Si O O Si O O O O O Si O O O O O O O O O Si O O Si O O O Si Si O O O Si O O O Si O O Si O O Si Si Si O Si O O O O Si O O Si Si Si O Si Si O O O O O O Hf O Hf Hf O O O O Hf Hf O Hf O O O O O O Hf Hf O O Hf Hf O O Hf O O Hf Hf O O O O Hf Hf O O Hf O O Hf O O O O O Hf O O Hf O Hf O Hf O O O O Hf O O O Hf O O O O Hf O O Mg Mg O O Ca Ca O Ca O O Mg Mg O Mg O O Ca Ca Mg Ca O O", "tags": "011101000001011010001111010101010000000011110111101000111001010111011001112211222121221112221211221122122221111211211122121212111222221211221121111111111111111111111111", "positions_angstrom": [[0.079, 10.281, 7.652], [7.347, 1.205, 14.815], [7.812, 6.126, 10.169], [0.677, 3.505, 9.781], [1.404, 2.57, 7.448], [7.115, 3.627, 8.948], [5.028, 10.358, 7.016], [2.867, 2.865, 5.338], [10.083, 4.404, 7.671], [9.795, 4.608, 6.06], [2.537, 8.238, 8.42], [8.453, 3.002, 9.578], [1.362, 2.436, 5.826], [6.488, 7.692, 12.886], [5.024, 8.955, 10.925], [9.0, 10.304, 5.493], [7.415, 5.199, 8.925], [5.268, 10.115, 8.595], [1.043, 3.939, 8.248], [8.203, 4.44, 5.709], [0.501, 8.772, 10.097], [8.616, 9.436, 9.613], [4.112, 9.757, 13.446], [1.652, 6.634, 10.281], [4.459, 1.349, 6.712], [9.184, 8.318, 12.118], [0.972, 0.906, 5.436], [1.48, 7.353, 16.511], [0.024, 10.211, 6.014], [2.491, 2.159, 13.738], [4.045, 9.175, 6.483], [5.703, 2.526, 11.279], [6.815, 3.069, 7.492], [0.403, 8.743, 5.493], [2.076, 5.134, 7.853], [9.358, 0.05, 8.704], [3.682, 5.298, 8.075], [0.218, 3.483, 5.299], [10.279, 6.094, 5.61], [7.656, 1.917, 5.373], [3.283, 3.463, 13.236], [8.584, 4.416, 13.827], [9.188, 6.918, 9.861], [7.383, 10.172, 14.392], [0.621, 7.326, 6.233], [4.1, 5.272, 9.571], [3.315, 0.209, 10.594], [4.831, 10.374, 10.16], [4.367, 6.698, 11.893], [2.228, 7.192, 6.022], [9.455, 8.365, 10.524], [4.264, 2.882, 6.184], [7.805, 0.562, 6.238], [8.265, 0.832, 7.783], [9.861, 2.622, 10.218], [5.849, 3.255, 9.869], [6.61, 7.186, 10.262], [6.435, 10.212, 6.234], [4.238, 3.925, 7.441], [8.4, 3.183, 12.802], [4.31, 6.599, 7.321], [2.394, 4.664, 12.628], [3.308, 7.849, 7.031], [2.753, 9.139, 14.128], [1.182, 7.61, 9.099], [10.032, 1.055, 9.848], [7.058, 3.302, 5.921], [5.648, 7.572, 11.474], [4.175, 4.121, 14.436], [5.545, 3.432, 5.304], [0.199, 7.421, 7.818], [5.803, 0.935, 10.962], [8.848, 5.762, 17.151], [3.825, 5.789, 18.519], [4.661, 3.854, 22.067], [0.779, 3.856, 23.541], [6.363, 9.69, 19.495], [2.14, 5.599, 19.549], [6.076, 5.608, 21.584], [3.547, 5.603, 21.779], [3.221, 0.352, 23.589], [5.507, 8.579, 18.241], [7.325, 2.102, 23.167], [8.982, 5.472, 19.161], [8.798, 5.604, 21.779], [7.326, 9.102, 23.167], [10.154, 0.112, 15.479], [2.181, 0.821, 19.202], [0.552, 5.496, 18.387], [8.47, 7.352, 23.591], [6.03, 3.856, 23.539], [6.074, 2.106, 21.582], [0.59, 2.088, 19.442], [2.076, 9.101, 23.169], [5.288, 7.925, 15.704], [9.948, 3.828, 20.008], [2.076, 5.602, 23.17], [4.662, 7.354, 22.068], [7.928, 1.676, 16.252], [10.59, 9.468, 17.776], [2.075, 2.103, 23.167], [0.78, 0.356, 23.54], [3.134, 2.37, 16.965], [9.913, 3.853, 22.067], [9.912, 7.355, 22.067], [0.779, 7.358, 23.543], [0.825, 2.107, 21.584], [5.87, 1.891, 14.818], [10.313, 1.957, 17.633], [8.423, 6.536, 13.386], [5.697, 4.877, 18.644], [3.548, 9.102, 21.779], [9.797, 7.393, 19.936], [4.783, 2.988, 16.081], [8.471, 0.352, 23.59], [10.16, 0.308, 20.011], [9.093, 0.309, 17.271], [6.901, 3.048, 12.215], [3.22, 7.35, 23.592], [3.547, 2.105, 21.778], [4.274, 2.827, 12.034], [8.797, 9.104, 21.779], [0.255, 5.918, 16.37], [3.222, 3.852, 23.593], [7.531, 4.004, 19.053], [9.911, 0.354, 22.066], [2.194, 3.492, 19.459], [3.659, 2.124, 18.978], [7.615, 0.56, 18.908], [4.661, 0.354, 22.066], [6.029, 0.358, 23.54], [0.827, 5.608, 21.585], [8.798, 2.104, 21.777], [6.029, 7.357, 23.542], [6.91, 7.468, 16.855], [0.826, 9.107, 21.583], [2.684, 7.516, 13.865], [1.101, 4.501, 15.383], [7.326, 5.602, 23.169], [6.076, 9.106, 21.584], [6.974, 6.479, 18.74], [4.777, 3.683, 20.02], [8.472, 3.852, 23.592], [0.621, 8.905, 19.526], [9.664, 2.869, 11.818], [8.463, 1.844, 13.758], [6.788, 2.253, 19.573], [5.813, 9.133, 14.171], [2.608, 9.62, 15.655], [2.174, 7.667, 19.477], [9.704, 10.267, 13.35], [1.207, 2.132, 15.713], [8.018, 9.001, 17.076], [7.894, 4.124, 15.986], [4.939, 0.493, 19.885], [10.174, 6.686, 14.381], [3.037, 5.512, 11.016], [0.796, 9.122, 16.056], [5.745, 4.744, 16.602], [1.478, 5.904, 13.853], [8.031, 5.503, 11.643], [1.62, 9.828, 13.109], [3.514, 8.031, 17.282], [4.888, 6.302, 14.181], [3.073, 0.757, 12.49], [2.678, 8.54, 11.351], [7.376, 6.459, 15.056], [5.489, 2.556, 17.956]]}, "run_times": ["melt and quench of 2 cells with the learned potential PET-MAD, 64 runs (168 atoms): 3,122 to 6,261 s each on 4 vCPUs (AMD EPYC, Intel Xeon).", "r²SCAN relaxation, 127 runs (168 atoms): 114 to 1,164 s each on 16 vCPUs (AMD EPYC, Intel Xeon).", "HSE06 single point, 4 runs (168 atoms): 612 to 856 s each on 16 vCPUs (AMD EPYC, Intel Xeon)."]}